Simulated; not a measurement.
{"formula": "YCoGa", "space_group": "Pnma", "property": "surface energy and work function", "of": {"face": "(1 0 1)", "termination": "Y, with YGa at 0.17 Å beneath it as cut"}, "method": {"name": "r²SCAN on a slab", "program": "dft", "known_error": "In our r²SCAN tests on four faces of Fe and Ni, work functions were 0.25 to 1.0 eV too low, and Fe's mean surface energy matched measurement; other magnets' are untested."}, "notes": ["The slab was started in the crystal's magnetic order, and no other was tried at the face.", "The surface stress is rough: in our test on one face of a metal, it went from 0.8 to 1.9 N/m with the mesh and the thickness.", "The moments are sizes, for each element's outermost atoms, however deep those lie. Each is within a sphere whose radius is about 0.4 of its atom's shortest bond, so a change in that bond at the face changes the value by that alone.", "The cut breaks 13.7 Y–Co (2.97 to 3.54 Å), 13.7 Y–Ga (3.08 to 3.13 Å), 13.7 Y–Y (3.49 to 3.68 Å) and 4.6 Co–Ga (2.47 Å) bonds per nm², for the two new faces together.", "The slab is bare and stoichiometric. A learned potential (PET-OMat) chose its cut and starting positions, from which r²SCAN relaxed it. A reconstruction may have been missed, and no other thickness was tried.", "The remaining notes are on the crystal's structure and ground state.", "r²SCAN puts the magnetic metals Cr, Fe and Co too low in energy beside many of their compounds, so one that has been made can seem unstable, most of all where that element is among its competing phases.", "A non-collinear magnetic order, of which none was calculated, may be lower.", "r²SCAN can give a metal moments that are too large, or that the real one lacks, and can choose the wrong order."], "caution": "The crystal's structure or ground state is in some doubt; see the notes after the results.", "values": {"surface_energy_J_per_m2": 1.15, "work_function_eV": 3.09, "tensile_surface_stress_averaged_over_directions_N_per_m": 1.4, "outer_atoms_move_out_from_slab_middle_A": {"Y": -0.1}, "moment_within_spheres_of_topmost_atoms_μB": {"Co": 1.49}, "their_moment_within_spheres_in_the_crystal_μB": {"Co": 1.48}}, "structure": {"cell": {"a": 7.214, "b": 4.418, "c": 6.85}, "sites": [["Y", "4c", 0.0206, 0.25, 0.1956], ["Co", "4c", 0.3447, 0.25, 0.9285], ["Ga", "4c", 0.1938, 0.25, 0.6041]], "relaxed_in": "r²SCAN", "starting_structure": "a calculated one from the Materials Project", "slab": {"atoms": 36, "thickness_A": 14.9, "surface_cell": {"a": 4.42, "b": 9.95, "gamma": 90.0}}}, "ground_state": {"method": "r²SCAN", "program": "dft", "energy_above_hull_meV_per_atom": 52, "magnetic_order": "antiferromagnetic"}, "notes_on_the_results": {"notes": ["The remaining notes are on the crystal's structure and ground state.", "Learned potentials relaxed some other structures of this formula and put them higher, and DFT didn't calculate them, so one may still be lower."]}, "run_times": {"this_property": ["The learned potential PET-OMat, first guess at the structure, which DFT may not use (12 atoms): 7 s on 4 vCPUs (AMD EPYC).", "The learned potential PET-OMat, screening and relaxations of candidate slabs, 3 runs (at most 96 atoms): from 41 s (1 face) to 4.0 min (15 faces) on 16 vCPUs, summing to 5.8 min.", "r²SCAN relaxation in a fixed cell, 4 runs (spin-polarised, cell with vacuum, 5 steps): from 96 s (24 atoms, 54 k-points) to 2.4 min (36 atoms, 36 k-points) on 16 vCPUs (AMD EPYC), summing to 7.6 min.", "r²SCAN single point, 7 runs (spin-polarised): from 50 s (12 atoms, 936 k-points) to 2.7 min (36 atoms, 78 k-points, cell with vacuum) on 16 vCPUs (AMD EPYC), summing to 12 min.", "Together these used 6.7 vCPU-hours.", "These runs were for 4 cuts of its faces together."]}}